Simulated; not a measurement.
{"formula": "CuAl2O4", "space_group": "Fd-3m", "property": "the formation energy and the cohesive energy", "method": {"name": "the RPA on formation and cohesion, starting from the crystal as relaxed in r²SCAN", "program": "VASP 6.6.1", "as_run": ["VASP calculated the energy by the RPA, with exact exchange, on r²SCAN's orbitals, for the structure that r²SCAN relaxed, and moved no atom."], "by_quantity": ["formation energy, cohesive energy: RPA"], "in_general": "Exact exchange plus correlation in the random-phase approximation (RPA), on r²SCAN's orbitals, for the relaxed crystal, its elements and most free atoms, without vibrations. It takes metals and magnets. In our tests it missed 41 measured formation enthalpies by 0.05 eV per atom on average, and r²SCAN by 0.07. Twelve light insulators' cohesive energies were 0.1 to 0.4 eV per atom below the measurements in Goldzak et al. (2022). VASP gives the exchange and correlation energies. In a second check, our DFT code repeats them for the crystal and most elements, but no free atom. Our own scripts combine and extrapolate runs with several cutoffs, k-meshes, boxes and frozen cores.", "caveats": ["In our tests on six magnetic compounds with O, S or F and no f element, VASP's RPA missed the measured formation enthalpies by 0.05 eV per atom on average (r²SCAN by 0.08), and bound NiO 0.12 too weakly.", "The error is judged from the changes with the k-mesh and from tests against a second program. The cohesive energy's error also has an allowance for the free atoms, which is largest, and partly a guess, for an open d shell. Both errors leave out the RPA's own error.", "The RPA's orbitals, r²SCAN's and not PBEsol's, were chosen here partly because they matched measured energies and volumes slightly better, in tests that may have included this crystal.", "It is calculated as a normal spinel, with all the Cu on the tetrahedral sites. Real samples are partly inverted."]}, "notes": ["VASP calculated the energy by the RPA, with exact exchange, on r²SCAN's orbitals, for the structure that r²SCAN relaxed, and moved no atom.", "In our tests on six magnetic compounds with O, S or F and no f element, VASP's RPA missed the measured formation enthalpies by 0.05 eV per atom on average (r²SCAN by 0.08), and bound NiO 0.12 too weakly. Our DFT code's RPA bound NiO and MnO 0.03 and 0.09 more weakly than VASP's did, so a formation energy's error allows 0.03 eV for each μB.", "The exact exchange has a correction for the frozen outer core of Al, from separate runs with and without those shells in the valence.", "The error is judged from the changes with the k-mesh and from tests against a second program. The cohesive energy's error also has an allowance for the free atoms, which is largest, and partly a guess, for an open d shell. Both errors leave out the RPA's own error. The calculations went as far as 27 k-points for CuAl₂O₄, with reduced cutoffs on the finest mesh."], "structure": {"origin_choice": 2, "cell": {"a": 8.081}, "sites": [["Cu", "8a", 0.125, 0.125, 0.125], ["Al", "16d", 0.5, 0.5, 0.5], ["O", "32e", 0.2643, 0.2643, 0.2643]], "relaxed_in": "r²SCAN", "starting_structure": "a calculated one from the Materials Project"}, "values": {"formation_energy_by_the_RPA_in_eV_per_atom": -2.59, "cohesive_energy_by_the_RPA_in_eV_per_atom": 5.38}, "notes_on_the_results": {"notes": ["Formation energy by the RPA: −2.59 ± 0.03 eV per atom, from fcc Cu (space group Fm-3m), fcc Al (space group Fm-3m) and O₂ molecules, whose energies were found beforehand. Solid Cu and Al are as r²SCAN+rVV10 relaxed them.", "r²SCAN itself gives a formation energy of −2.509 eV per atom.", "Cohesive energy by the RPA: 5.38 ± 0.05 eV per atom, from free atoms, without zero-point motion. For comparison, it gives 3.26 for fcc Cu, 3.22 for fcc Al and 2.46 for O₂ molecules, in eV per atom.", "r²SCAN itself gives a cohesive energy of 5.72 eV per atom. On the same structure as the RPA, exact exchange alone gives 3.7 eV per atom.", "CuAl₂O₄ was run with spin, in the magnetic order that it was relaxed in, and r²SCAN's orbitals give it up to 0.7 μB on an atom."], "on_the_method": {"uncertainty_of_the_calculation": {"formation energy": "0.03 eV per atom", "cohesive energy": "0.05 eV per atom"}}}, "run_times": {"this_calculation": ["Choice of k-meshes: 1 s on 4 vCPUs (AMD EPYC).", "VASP, r²SCAN ground state, 2 runs (28 atoms, spin-polarised): 1.7 min (4 k-points) and 76 min (864 k-points) on 16 vCPUs (AMD EPYC).", "VASP, RPA@r²SCAN total energy with its ground state (28 atoms, 4 k-points, 540 eV cutoff, all bands, 360 eV response cutoff, spin-polarised): 10 h on 32 vCPUs (AMD EPYC).", "VASP, EXX@r²SCAN energy with its ground state, 2 runs (28 atoms, 4 k-points, spin-polarised): 5.8 to 33 min each on 16 vCPUs (AMD EPYC).", "VASP, RPA@r²SCAN total energy at reduced cutoffs with its ground state, 3 runs (28 atoms, 400 eV cutoff, bands to 220 eV, 150 eV response cutoff, spin-polarised): from 10 min (4 k-points) to 4.6 h (3×3×3 k-mesh) on 32 vCPUs, summing to 5.5 h.", "Together these used 528 vCPU-hours."]}}